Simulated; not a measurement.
{"formula": "CaMoO4", "space_group": "I4_1/a", "property": "the elastic constants, and the bulk, shear and Young's moduli", "method": {"name": "small strains, starting from the crystal as relaxed in PBEsol", "program": "our DFT code", "run_in": "PBEsol", "as_run": ["Our DFT code strained the relaxed crystal, in PBEsol."], "in_general": "The cell is strained slightly along each independent direction, its atoms are relaxed, and the elastic constants are read from the stresses, in the ground state's own method and magnetic order. The moduli are Hill's means for a dense polycrystal at 0 K. They say how a perfect crystal gives at first, and nothing of when it yields or breaks. Our DFT code, VASP or ABINIT gives the forces and stresses, and our own scripts fit the constants to them. Outside our DFT code they also relax the atoms, and they correct VASP's stress for its cutoff."}, "notes": ["Our DFT code strained the relaxed crystal, in PBEsol."], "values": {"bulk_modulus_in_GPa": 82, "shear_modulus_in_GPa": 37, "Young's_modulus_in_GPa": 96}, "structure": {"origin_choice": 2, "cell": {"a": 5.205, "c": 11.307}, "sites": [["Ca", "4a", 0, 0.25, 0.125], ["Mo", "4b", 0, 0.25, 0.625], ["O", "16f", 0.1519, 0.0069, 0.7106]], "relaxed_in": "PBEsol", "starting_structure": "a measured one from the Crystallography Open Database"}, "notes_on_the_results": {"notes": ["Elastic constants in GPa (atoms relaxed under strains of about 1%, x along a and y in the plane of a and b): C₁₁ = 144, C₁₂ = 64.2, C₁₃ = 48.8, C₃₃ = 126, C₄₄ = 33.1, C₆₆ = 40.5, C₁₆ = −15.5.", "A polycrystal, by Hill's mean: bulk modulus 81.5 GPa, shear modulus 36.7 GPa, Young's modulus 95.8 GPa, Poisson's ratio 0.30."]}, "run_times": {"this_calculation": ["Our DFT code, PBEsol relaxation in a fixed cell for the elastic constants, 3 runs (12 atoms, 128 k-points): from 22 s to 26 s (both of those: 5 steps) on 4 vCPUs (Intel Xeon), summing to 72 s.", "Our DFT code, PBEsol relaxation in a fixed cell for the elastic constants, 2 runs (12 atoms, 128 k-points): 12 s (5 steps) and 28 s (6 steps) on 16 vCPUs (Intel Xeon).", "Together these used 15 vCPU-minutes."]}}